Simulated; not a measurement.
{"film": "organosilicate glass (SiCOH) with two methyl groups to three Si", "guest": "V", "method": "Plane-wave PAW DFT in our DFT code, at Γ, in fixed periodic cells with one added atom of the guest. Many starts were proposed by a learned potential, and r²SCAN found every structure here, with a cutoff of 330 eV, coarse grids and a held total spin. Energies are single points at those structures, with a free spin and the program's search for lower electronic states, in r²SCAN, r²SCAN+rVV10 and PBEsol at 570 eV, and in HSE06 and DD-PBE0 at 510 eV. (The cutoffs are smooth, and the program's warnings quote their upper ends, 10% higher.) Another method may prefer another site, spin or path than r²SCAN's. DD-PBE0 is PBE0 with 1/ε∞ of exact exchange, here 0.48. A full shell with a wide gap was tested for a magnetic state only in r²SCAN. There is no spin–orbit coupling, and no thermal or zero-point term. A cell's highest filled and lowest empty Kohn–Sham levels are given where they lie at the guest, shifted for its images, which can put them outside the gap.", "cells": "The film is modelled by 5 periodic cells, with no surface, which were chosen from 12 for a low energy and a wide gap. Each was built from chosen groups, with no dangling bond, by Wooten, Winer and Weaire's bond switching on our own rough springs, at a chosen 1.45 g/cm³, so its chemistry is assumed, and a deposited film has more defects. The learned potential PET-MAD-S 1.6 then relaxed each, with or without a brief anneal, and kept whichever of 50 or more local disturbances lowered it, and r²SCAN+rVV10 relaxed it to zero stress. This record uses 4 of them.", "check_against_measurements": "We found no measured energy of solution or charge level to check these against. Ten ions' bonds in silica, two silicate glasses and As₂Se₃ were a mean of 3.7% from those in X-ray absorption, and mostly too long, which missed our mark of 3%. The measured ions have compensating charges nearby, which these lack, and six are in a glass of another composition.", "known_errors": "Cells scatter by a median 0.14 eV, and in 10 trials another seed's first search moved the stablest energy by a mean of 0.15 eV (each about 6% of a typical one), and at worst by 0.65 eV. In cells four times as large, 9 energies at charge +1 moved by a mean of 0.02 eV (about 1%), 16 at +2 by 0.10 eV (2%), and 10 at higher charges by 0.25 eV (5%), and at worst by 0.53 eV. About a tenth of charged sites have a potential that is centred away from the guest, and can be further off. VASP's r²SCAN, at the same structures, differed from 21 energies of solution by a mean of 0.04 eV (1.5%). A search twice as hard found a site over 0.1 eV lower for 16 of 81 charges, and ended that much higher for 3. Real films have rarer and deeper sites, and other defects, than a few small cells do, and their density may differ.", "film_alone": {"atoms_in_a_cell": {"Si": 27, "C": 18, "O": 45, "H": 54}, "density_g_per_cm3": 1.6, "r²SCAN_permittivity_at_Γ_as_a_median_of_three_cells": {"static": 3.08, "optical": 2.09}, "gap_at_Γ_eV": {"r²SCAN": 6.3, "r²SCAN+rVV10": 6.16, "PBEsol": 5.66, "HSE06": 7.13, "DD-PBE0": 9.95}}, "definitions": "An energy of solution is that of moving one atom from its own crystal (bcc V, relaxed in each semilocal method on a dense mesh), or from the vacuum, to the lowest site found in a cell. Any electrons go to or from the middle of that method's gap. A real contact sets another Fermi level, and each eV higher adds the charge × 1 eV, so a negative energy needn't mean that the metal dissolves. A charge is the whole cell's, and needn't be the guest's oxidation state. Its images are corrected by Kumagai and Oba's scheme. Charges from 0 to +2 were tried. A learned potential relaxed over 100 starts in a cell, in its voids and its bonds, and at each charge r²SCAN relaxed the lowest few and some others. The guest replaces no atom, so a slow reaction with the film could end lower. A charge has values only if r²SCAN leaves no loose electron, hole or spin in the film in at least half of the cells, though the film's own bonds may take up or give a pair of electrons. A level under 0 or over the gap lies in a band. Two of the film's atoms count as bonded up to 0.33 Å over their covalent radii's sum, unless both are Si, Ge, B or P and they share two or more N, O or C neighbours. A bond is listed as broken or made only if their distance also changes by over 0.5 Å, and a metal's contacts with metals, Si or Ge aren't listed.", "stablest_charge_at_mid-gap": {"r²SCAN": "+1", "r²SCAN+rVV10": "+1", "PBEsol": "+1", "HSE06": "+1", "DD-PBE0": "+2"}, "its_mean_energy_of_solution_eV": {"from_its_crystal": {"r²SCAN": 2.18, "r²SCAN+rVV10": 2.07, "PBEsol": 3.17}, "from_the_free_atom": {"r²SCAN": -2.47, "r²SCAN+rVV10": -2.84, "PBEsol": -2.8, "HSE06": -2.41, "DD-PBE0": -3.19}}, "references'_moments_μB": {"the_free_atom": 5.0}, "mean_charge_levels_over_the_valence_edge_eV": {"r²SCAN": {"+2/+1": 2.75, "+1/0": 3.64}, "r²SCAN+rVV10": {"+2/+1": 2.75, "+1/0": 3.64}, "PBEsol": {"+2/+1": 2.29, "+1/0": 3.29}, "HSE06": {"+2/+1": 3.45, "+1/0": 4.46}, "DD-PBE0": {"+2/+1": 5.41, "+1/0": 6.26}}, "methods_agree_on": {"the_stablest_charge": false, "the_sign_from_its_crystal": true, "the_sign_from_the_free_atom": true}, "by_charge": {"0": {"mean_from_its_crystal_eV": {"r²SCAN": 2.66, "r²SCAN+rVV10": 2.63, "PBEsol": 3.63}, "mean_from_the_free_atom_eV": {"r²SCAN": -1.99, "r²SCAN+rVV10": -2.28, "PBEsol": -2.34, "HSE06": -1.52, "DD-PBE0": -1.47}, "r²SCAN_lowest_sites": {"cell 1": {"from_its_crystal_eV": 2.63, "film's_bonds_changed": {"broken": {"C–H": 1}}, "neighbours_Å": "H 1.74, O 2.13, C 2.24, O 2.33, O 2.40, O 2.56", "guest's_Bader_charge_e": 1.29, "cell's_moment_μB": 3.0, "guest's_Hirshfeld_moment_μB": 2.72, "highest_filled_level": {"over_the_film's_valence_edge_eV": 4.47, "share_on_the_guest": 0.85}, "atoms_within_3.6_Å_of_the_guest_xyz": "H -0.55 -1.47 0.74; O -0.25 1.27 1.69; C -1.98 1.00 -0.34; O 1.23 -0.90 -1.77; O 2.17 -0.86 0.56; O 0.90 1.67 -1.72; Si -1.83 1.73 1.29; H -2.80 0.28 -0.42; H -2.04 1.71 -1.18; Si 2.24 -1.78 -0.80; Si 1.23 0.42 -2.76; Si 0.69 1.15 3.02; O 2.20 0.79 2.54; H 0.62 -3.50 -0.22"}, "cell 2": {"from_its_crystal_eV": 2.76, "film's_bonds_changed": {"broken": {"C–H": 1}}, "neighbours_Å": "H 1.74, C 2.19, O 2.30, O 2.34, O 2.49, O 2.62", "guest's_Bader_charge_e": 1.3, "cell's_moment_μB": 3.0, "guest's_Hirshfeld_moment_μB": 2.74, "highest_filled_level": {"over_the_film's_valence_edge_eV": 4.45, "share_on_the_guest": 0.84}, "atoms_within_3.6_Å_of_the_guest_xyz": "H 0.21 -1.68 -0.39; C 0.71 -0.20 2.06; O 0.22 0.36 -2.26; O -2.31 -0.28 0.26; O 1.89 1.45 -0.72; H 1.46 -0.98 1.91; O -0.77 2.49 0.31; H -0.03 -0.58 2.77; Si 1.18 1.70 -2.18; O -2.02 -0.98 -2.29; Si -2.94 -1.20 -0.98; Si 1.46 1.28 2.72; Si -0.97 -0.21 -3.23; Si -1.04 2.60 1.93; O -2.07 1.41 2.31; Si -2.93 0.16 1.74"}, "cell 3": {"from_its_crystal_eV": 2.7, "film's_bonds_changed": {"broken": {"Si–O": 1}}, "neighbours_Å": "O 1.96, O 2.26, O 2.30, O 2.37, Si 2.49", "guest's_Bader_charge_e": 1.3, "cell's_moment_μB": 3.0, "guest's_Hirshfeld_moment_μB": 2.66, "highest_filled_level": {"over_the_film's_valence_edge_eV": 3.99, "share_on_the_guest": 0.81}, "lowest_empty_level": {"over_the_film's_valence_edge_eV": 6.07, "share_on_the_guest": 0.6}, "atoms_within_3.6_Å_of_the_guest_xyz": "O 0.97 -0.14 1.69; O -0.57 1.16 -1.86; O -1.90 0.80 1.02; O 1.59 -0.09 -1.75; Si -1.28 -2.12 0.21; Si 0.93 1.20 -2.57; H 2.38 1.82 0.97; Si -3.16 0.04 0.21; Si 0.44 -0.14 3.18; O -2.88 -1.54 0.15; Si -1.52 1.84 2.26; O -0.54 2.93 1.57; O -3.11 0.71 -1.28; Si -2.13 1.35 -2.40; O -1.27 -2.89 1.69"}, "cell 4": {"from_its_crystal_eV": 2.56, "film's_bonds_changed": {"broken": {"Si–O": 1}}, "neighbours_Å": "O 1.94, H 2.17, O 2.23, O 2.28, O 2.34, Si 2.53", "guest's_Bader_charge_e": 1.33, "cell's_moment_μB": 3.0, "guest's_Hirshfeld_moment_μB": 2.61, "highest_filled_level": {"over_the_film's_valence_edge_eV": 3.73, "share_on_the_guest": 0.8}, "lowest_empty_level": {"over_the_film's_valence_edge_eV": 6.15, "share_on_the_guest": 0.55}, "atoms_within_3.6_Å_of_the_guest_xyz": "O 0.59 -1.36 1.26; H -1.14 1.10 -1.48; O -1.71 -1.25 -0.69; O 1.74 1.43 -0.36; O 0.61 -1.66 -1.53; Si -0.65 1.75 1.71; C -0.59 2.02 -1.73; Si 0.64 2.69 -0.50; Si -0.89 -2.33 -1.66; O 2.95 -0.83 -0.73; Si 0.21 -1.70 2.75; O -0.01 3.11 0.92; H -0.09 1.85 -2.68; Si 3.24 0.75 -0.48; Si 2.23 -1.89 -1.69; Si -3.24 -1.24 0.00; O -3.48 0.23 0.60"}}}, "+1": {"mean_from_its_crystal_eV": {"r²SCAN": 2.18, "r²SCAN+rVV10": 2.07, "PBEsol": 3.17}, "mean_from_the_free_atom_eV": {"r²SCAN": -2.47, "r²SCAN+rVV10": -2.84, "PBEsol": -2.8, "HSE06": -2.41, "DD-PBE0": -2.75}, "r²SCAN_lowest_sites": {"cell 1": {"from_its_crystal_eV": 2.2, "charge_correction_in_that_eV": 0.52, "film's_bonds_changed": "none", "neighbours_Å": "H 2.20, O 2.22, O 2.22, O 2.25, H 2.28", "guest's_Bader_charge_e": 0.96, "cell's_moment_μB": 4.0, "guest's_Hirshfeld_moment_μB": 3.46, "highest_filled_level": {"over_the_film's_valence_edge_eV": 3.27, "share_on_the_guest": 0.77}, "atoms_within_3.6_Å_of_the_guest_xyz": "H 1.07 1.92 0.11; O 1.44 -1.14 1.25; O -0.59 -1.91 -0.98; O -1.58 0.31 -1.56; H -0.55 1.99 0.97; C 0.50 2.34 0.97; O -0.80 -1.02 2.48; Si -1.19 -1.12 -2.31; H 0.97 2.02 1.90; Si 0.40 -2.06 2.19; H 3.16 0.81 -0.42; Si 3.05 -1.29 0.82; Si -0.25 -3.44 -0.39; Si -2.03 1.75 -2.21; O -0.03 -0.80 -3.38; O -0.14 -3.25 1.22; O -0.71 2.65 -2.26"}, "cell 2": {"from_its_crystal_eV": 2.22, "charge_correction_in_that_eV": 0.51, "film's_bonds_changed": "none", "neighbours_Å": "O 2.18, O 2.21, O 2.22, O 2.25, O 2.71", "guest's_Bader_charge_e": 0.97, "cell's_moment_μB": 4.0, "guest's_Hirshfeld_moment_μB": 3.37, "highest_filled_level": {"over_the_film's_valence_edge_eV": 3.59, "share_on_the_guest": 0.75}, "atoms_within_3.6_Å_of_the_guest_xyz": "O 1.13 0.79 -1.69; O -0.73 -1.06 1.80; O -1.91 -0.42 -1.05; O 2.12 0.45 0.60; O -0.39 2.25 1.45; Si 2.43 1.30 -0.79; Si -1.46 -1.63 -2.11; Si 0.52 -2.12 2.16; O 0.89 -2.91 0.81; O -2.42 2.01 -0.24; O -0.80 -2.85 -1.27; O -0.37 -0.93 -3.10; Si -2.03 2.18 1.33; Si 0.95 -0.01 -3.13; Si 2.42 0.25 2.21; Si -3.10 0.72 -0.95; O 1.76 -1.17 2.61; O -2.56 0.82 2.05; Si -2.10 -0.62 2.64; Si 0.63 -3.43 -0.72"}, "cell 3": {"from_its_crystal_eV": 2.19, "charge_correction_in_that_eV": 0.51, "film's_bonds_changed": "none", "neighbours_Å": "O 2.18, O 2.25, O 2.30, O 2.31", "guest's_Bader_charge_e": 0.95, "cell's_moment_μB": 4.0, "guest's_Hirshfeld_moment_μB": 3.48, "highest_filled_level": {"over_the_film's_valence_edge_eV": 2.92, "share_on_the_guest": 0.79}, "atoms_within_3.6_Å_of_the_guest_xyz": "O -0.62 1.20 -1.71; O 0.02 -1.46 1.72; O -1.73 0.81 1.28; O 1.38 -0.25 -1.84; H 2.21 1.28 1.24; Si 0.85 1.19 -2.48; O -2.43 -1.63 0.70; Si -2.96 -0.09 0.61; Si -1.18 -2.52 1.22; O -3.02 0.41 -0.93; Si -2.25 1.30 -2.05; Si -1.28 1.57 2.69; Si 0.34 -0.95 3.28; O 1.74 2.39 -1.88; O -0.64 -3.47 0.05; O -0.37 0.48 3.48"}, "cell 4": {"from_its_crystal_eV": 2.1, "charge_correction_in_that_eV": 0.48, "film's_bonds_changed": "none", "neighbours_Å": "O 2.15, O 2.18, O 2.26, O 2.31", "guest's_Bader_charge_e": 0.96, "cell's_moment_μB": 4.0, "guest's_Hirshfeld_moment_μB": 3.4, "highest_filled_level": {"over_the_film's_valence_edge_eV": 3.14, "share_on_the_guest": 0.76}, "atoms_within_3.6_Å_of_the_guest_xyz": "O -0.92 0.52 1.87; O 1.25 -1.02 -1.46; O -0.24 1.86 -1.26; O 0.68 -2.07 0.75; H 1.90 1.45 0.78; Si 1.88 -2.06 -0.35; C 1.87 1.32 1.86; Si 0.21 1.45 2.68; Si -1.05 1.35 -2.62; Si 0.37 -1.33 -2.82; H 2.33 0.36 2.10; O -0.28 0.09 -3.26; Si -2.51 0.10 2.22; O -2.55 0.95 -2.20; O -2.71 -1.42 1.71; O 3.20 -1.41 0.31; O -0.70 -2.46 -2.46"}}}, "+2": {"mean_from_its_crystal_eV": {"r²SCAN": 2.58, "r²SCAN+rVV10": 2.4, "PBEsol": 3.72}, "mean_from_the_free_atom_eV": {"r²SCAN": -2.07, "r²SCAN+rVV10": -2.52, "PBEsol": -2.26, "HSE06": -2.3, "DD-PBE0": -3.19}, "r²SCAN_lowest_sites": {"cell 1": {"from_its_crystal_eV": 2.59, "charge_correction_in_that_eV": 2.06, "film's_bonds_changed": "none", "neighbours_Å": "O 2.10, O 2.12, O 2.14, O 2.15, H 2.22", "guest's_Bader_charge_e": 1.55, "cell's_moment_μB": 3.0, "guest's_Hirshfeld_moment_μB": 2.72, "highest_filled_level": {"over_the_film's_valence_edge_eV": -0.41, "share_on_the_guest": 0.83}, "lowest_empty_level": {"over_the_film's_valence_edge_eV": 1.89, "share_on_the_guest": 0.8}, "atoms_within_3.6_Å_of_the_guest_xyz": "O -0.64 0.40 -1.96; O 0.50 -0.78 1.91; O -1.81 -0.24 1.13; O 0.12 -1.79 -1.18; H 0.10 2.17 0.48; H 1.73 1.84 -0.31; C 1.21 2.28 0.55; Si -1.01 -0.51 2.58; Si -0.18 -1.06 -2.66; H 1.59 1.88 1.48; Si 1.64 -2.01 1.82; O 2.82 -1.34 0.94; Si -1.03 1.88 -2.60; O 0.90 -3.15 0.92; Si 0.71 -3.32 -0.69; Si -3.45 0.15 0.87; O -1.00 0.91 3.31"}, "cell 2": {"from_its_crystal_eV": 2.17, "charge_correction_in_that_eV": 2.04, "film's_bonds_changed": "none", "neighbours_Å": "O 2.14, O 2.16, O 2.21, O 2.22, O 2.23, O 2.25", "guest's_Bader_charge_e": 1.55, "cell's_moment_μB": 3.0, "guest's_Hirshfeld_moment_μB": 2.69, "highest_filled_level": {"over_the_film's_valence_edge_eV": 0.15, "share_on_the_guest": 0.86}, "lowest_empty_level": {"over_the_film's_valence_edge_eV": 3.0, "share_on_the_guest": 0.81}, "atoms_within_3.6_Å_of_the_guest_xyz": "O -1.99 0.69 -0.39; O -0.44 1.61 1.37; O -0.20 -1.00 -1.97; O 1.34 0.85 -1.56; O 2.13 0.08 0.67; O -0.84 -1.25 1.67; Si -2.09 1.54 1.05; Si 2.68 1.03 -0.59; Si 0.99 -0.21 -2.78; O 0.86 -2.92 0.63; Si 0.38 -2.36 2.06; Si 2.36 -0.11 2.31; Si -1.35 -2.19 -2.25; O 1.57 -1.46 2.70; Si -3.27 -0.11 -1.13; O -2.75 0.52 2.11; Si 0.29 2.09 2.82; O -2.71 -1.50 -1.71; Si -2.22 -0.94 2.62; O 1.64 1.19 2.96"}, "cell 3": {"from_its_crystal_eV": 2.97, "charge_correction_in_that_eV": 2.03, "film's_bonds_changed": "none", "neighbours_Å": "O 2.12, O 2.18, O 2.20, O 2.21, O 2.21, H 2.38", "guest's_Bader_charge_e": 1.54, "cell's_moment_μB": 3.0, "guest's_Hirshfeld_moment_μB": 2.72, "highest_filled_level": {"over_the_film's_valence_edge_eV": -0.58, "share_on_the_guest": 0.86}, "lowest_empty_level": {"over_the_film's_valence_edge_eV": 1.78, "share_on_the_guest": 0.77}, "atoms_within_3.6_Å_of_the_guest_xyz": "O -0.60 1.14 -1.68; O -1.71 -1.36 0.05; O 0.24 -1.44 1.64; O 1.39 -0.29 -1.69; O -1.64 0.80 1.24; H 1.92 0.99 1.00; Si -2.77 -0.11 0.43; Si -0.93 -2.47 1.01; Si 0.88 1.11 -2.48; O -3.07 0.64 -0.95; C 2.24 1.90 1.55; Si -1.23 1.54 2.70; Si -2.21 1.37 -2.14; O -0.24 0.46 3.40; Si 0.41 -1.01 3.27; O 1.74 2.33 -1.91; O -0.30 -3.56 0.06"}, "cell 4": {"from_its_crystal_eV": 2.59, "charge_correction_in_that_eV": 1.95, "film's_bonds_changed": "none", "neighbours_Å": "O 2.10, O 2.13, H 2.18, O 2.19, O 2.37, O 2.42", "guest's_Bader_charge_e": 1.56, "cell's_moment_μB": 3.0, "guest's_Hirshfeld_moment_μB": 2.72, "highest_filled_level": {"over_the_film's_valence_edge_eV": -0.45, "share_on_the_guest": 0.85}, "lowest_empty_level": {"over_the_film's_valence_edge_eV": 2.04, "share_on_the_guest": 0.82}, "atoms_within_3.6_Å_of_the_guest_xyz": "O -0.84 0.74 1.78; O 1.38 -0.77 -1.43; H 1.76 1.24 0.35; O 0.93 -1.83 0.75; O -1.64 -1.60 -0.58; O 0.01 2.06 -1.27; C 1.86 1.28 1.45; Si 2.12 -1.84 -0.39; H 2.39 0.39 1.77; Si 0.39 1.60 2.54; Si 0.76 -0.99 -2.97; Si -0.76 1.64 -2.69; O -2.21 1.14 -2.22; O 0.08 0.42 -3.34; Si -2.43 0.43 2.30; Si -2.34 -2.31 0.79; O -2.67 -1.08 1.79; Si 0.35 -2.94 1.90; O -0.34 -2.14 -2.81; Si -1.80 -2.28 -2.12"}}}}, "doubts": ["The cells are too small for a higher charge, which may be stabler."], "run_times": ["the guest's starting places, by geometry alone, 4 runs: 14 to 18 s each on 4 vCPUs (AMD EPYC 9755).", "relaxations with a learned potential, and not DFT, 24 runs (145 atoms): 7 to 31 s each on one shared H100.", "relaxations at each charge, in r²SCAN at the searches' cutoff, in our DFT code, 4 runs (145 atoms): 193 to 257 s each on one H100.", "single points in r²SCAN, then r²SCAN+rVV10, then PBEsol, with the search for lower states, in our DFT code, 16 runs (144 to 145 atoms): 49 to 284 s each on 8 vCPUs (AMD EPYC, AMD EPYC 9755).", "single points in HSE06, then DD-PBE0, with the search for lower states, in our DFT code, 4 runs (144 atoms): 18 to 22 s each on one H200.", "single points in HSE06, then DD-PBE0, with the search for lower states, in our DFT code, 12 runs (145 atoms): 34 to 45 s each on one H100.", "relaxations of the film with the guest taken out, in r²SCAN at the searches' cutoff, in our DFT code, 4 runs (144 atoms): 260 to 453 s each on 4 vCPUs (AMD EPYC 9755).", "single points in r²SCAN, with the search for lower states, in our DFT code (144 atoms): 50 s on 8 vCPUs (AMD EPYC 9755).", "the free atom in r²SCAN, in our DFT code (1 atoms): 92 s on 8 vCPUs (AMD EPYC).", "the free atom in r²SCAN+rVV10, in our DFT code (1 atoms): 97 s on 8 vCPUs (AMD EPYC).", "the free atom in PBEsol, in our DFT code (1 atoms): 85 s on 8 vCPUs (AMD EPYC).", "the free atom in HSE06, in our DFT code (1 atoms): 114 s on 8 vCPUs (AMD EPYC).", "the free atom in DD-PBE0, in our DFT code (1 atoms): 531 s on 8 vCPUs (AMD EPYC 9755).", "the guest's own crystal, relaxed in r²SCAN, in our DFT code (1 atoms): 15 s on 8 vCPUs (AMD EPYC).", "the guest's own crystal, relaxed in r²SCAN+rVV10, in our DFT code (1 atoms): 14 s on 8 vCPUs (AMD EPYC).", "the guest's own crystal, relaxed in PBEsol, in our DFT code (1 atoms): 9 s on 8 vCPUs (AMD EPYC)."]}